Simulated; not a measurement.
{"formula": "NiMnFeS3", "space_group": "P2_1/m", "property": "plasma frequency and Fermi velocity", "method": {"name": "r²SCAN+rVV10", "program": "The DFT code and BoltzTraP2 26.3.1", "known_error": "In our tests on 28 metals, its plasma frequencies missed the measured ones by 13% in the median and were mostly too high, most of all in the magnets Fe and FeSn, at 1.7 and 2.6 times the measured."}, "notes": ["BoltzTraP2 interpolated the bands from 2768 irreducible k-points. The sums over the Fermi surface are at 300 K, without spin–orbit coupling. The plasma frequency is Drude's, unscreened. All electrons are taken to have one mean free path λ, which isn't calculated. Correlations that make electrons heavier are left out.", "These are the figures of the magnetic order that is given, and can change much with that order.", "The remaining notes are on the crystal's structure and ground state.", "r²SCAN+rVV10 can give a metal moments that are too large, or that the real one lacks, and can choose the wrong order."], "caution": "Some of these results are doubtful; see the notes after them.", "structure": {"cell": {"a": 6.477, "b": 3.505, "c": 9.253, "beta": 98.34}, "sites": [["Ni", "2e", 0.0631, 0.25, 0.4192], ["Mn", "2e", 0.221, 0.25, 0.697], ["Fe", "2e", 0.617, 0.25, 0.0862], ["S", "2e", 0.5664, 0.25, 0.8388], ["S", "2e", 0.7353, 0.25, 0.497], ["S", "2e", 0.9483, 0.25, 0.179]], "relaxed_in": "r²SCAN+rVV10", "starting_structure": "a calculated one from the Open Quantum Materials Database"}, "values": {"plasma_frequency_eV": 0.31, "rms_fermi_velocity_1e5_m_per_s": 0.93, "resistivity_times_mean_free_path_1e-16_ohm_m2": 551, "lowest_plasma_frequency_eV": 0.2, "highest_plasma_frequency_eV": 0.45, "resistivity_times_mean_free_path_along_best_axis_1e-16_ohm_m2": 300, "resistivity_times_mean_free_path_along_worst_axis_1e-16_ohm_m2": null}, "ground_state": {"method": "r²SCAN+rVV10", "program": "dft", "energy_above_hull_meV_per_atom": 141, "magnetic_order": "antiferromagnetic"}, "notes_on_the_results": {"notes": ["The plasma frequency is 0.45 eV along b, 0.21 at 12° from the normal to the ab plane and 0.20 at 12° from a, with a root mean square of 0.31. On their own k-mesh, these sums have 0.073 states per eV and atom at the Fermi level.", "The resistivity times λ is 300 × 10⁻¹⁶ Ω m² along b, 844 at 6° from [101] and 1100 at 23° from a, with a harmonic mean of 551. A product of over 999 isn't given as a value, since it is only rough, and the k-mesh's noise can make it far too low.", "A plasma frequency under 0.2 eV may be mostly the k-mesh's noise.", "In this method it has few carriers, whose number rests on a slight overlap of the bands, so these figures are only rough.", "The remaining notes are on the crystal's structure and ground state.", "Against the structure on which the magnetic orders were first compared, the lowest one's relaxation strains the crystal by up to 1.4% and shifts atoms by up to 0.11 Å.", "The ground state's bands, in r²SCAN+rVV10, touch or overlap only slightly, and that functional can close a real gap."]}, "run_times": {"this_property": ["r²SCAN+rVV10 single point with band energies, 21 runs (24 atoms, 216 k-points, spin-polarised): from 45 s (bands at 55 k-points) to 2.2 min (bands at 320 k-points) on 16 vCPUs (AMD EPYC), summing to 31 min.", "BoltzTraP2, band interpolation and Boltzmann transport, 5 runs (24 atoms): from 3 s (22 bands, 55 irreducible k-points) to 49 s (24 bands, 2,768 irreducible k-points) on 4 vCPUs (AMD EPYC), summing to 69 s.", "Together these used 8.4 vCPU-hours."]}}